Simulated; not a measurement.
{"formula": "SrLa2O4", "space_group": "Fd-3m", "property": "electronic permittivity and Born charges", "method": {"name": "HSE06 perturbation theory, with the ions held, on the structure from r²SCAN", "program": "dft", "known_error": "In our tests of HSE06 on 19 crystals without moments, the electronic permittivity was typically 2% from the measured one, and at worst 35% too low."}, "notes": ["The indices and the reflectance, at normal incidence, hold well below the gap and above the vibrations, and the polarisability is by Clausius and Mossotti's relation.", "Tensors have x along a and y in the plane of a and b, and a Born tensor is that of the atom at its site's listed position, with a row for each direction of the field.", "The structure's stability wasn't tested in HSE06.", "The remaining notes are on the crystal's structure and ground state.", "The gap in r²SCAN is typically 20 to 30% too narrow, by our tests."], "caution": "The crystal's structure or ground state is in some doubt; see the notes after the results.", "structure": {"origin_choice": 2, "cell": {"a": 10.321}, "sites": [["Sr", "8a", 0.125, 0.125, 0.125], ["La", "16d", 0.5, 0.5, 0.5], ["O", "32e", 0.264, 0.264, 0.264]], "relaxed_in": "r²SCAN", "starting_structure": "a calculated one from the Materials Project"}, "values": {"electronic_permittivity": 3.36, "refractive_index": 1.83, "principal_refractive_indices": [1.832, 1.832, 1.832], "birefringence": 0.0, "reflectance_below_the_gap": 0.086, "electronic_polarisability_Å3_per_formula_unit": 14.4, "electronic_permittivity_tensor": [[3.36, 0, 0], [0, 3.36, 0], [0, 0, 3.36]], "born_charges_e": [{"site": "Sr", "mean": 2.48}, {"site": "La", "mean": 3.76, "tensor": [[3.76, 0.64, 0.64], [0.64, 3.76, 0.64], [0.64, 0.64, 3.76]]}, {"site": "O", "mean": -2.5, "tensor": [[-2.5, 0.05, 0.05], [0.05, -2.5, 0.05], [0.05, 0.05, -2.5]]}]}, "ground_state": {"method": "r²SCAN", "program": "dft", "energy_above_hull_meV_per_atom": 72, "magnetic_order": "none"}, "notes_on_the_results": {"notes": ["The remaining notes are on the crystal's structure and ground state.", "Another structure of this formula, one from the Materials Project in space group Pnma, lies 30 meV per atom below the crystal."]}, "run_times": {"this_property": ["HSE06 single point (14 atoms, 2×2×2 k-mesh): 7 s on 16 vCPUs (AMD EPYC).", "HSE06 DFPT permittivity and Born charges with their ground state (14 atoms, 2×2×2 k-mesh): 48 s on 16 vCPUs (AMD EPYC).", "Together these used 15 vCPU-minutes."]}}